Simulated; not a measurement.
{"formula": "C20H20I3N4O2Re", "space_group": "P-1", "property": "orbital make-up of the electronic states", "method": {"name": "r²SCAN+rVV10, with Löwdin's projections of the states", "program": "our DFT code", "known_error": "In our tests on 61 crystals, our DFT code and VASP agreed within 0.05 eV on a centre and 1 point on a share nine times in ten, but another choice of orbitals often changes a share by 10 to 60% of itself, and typically moves a centre by 0.1 eV, or by 0.3 for an early metal's d and 0.7 for a metal's p."}, "notes": ["Our DFT code projects the states on free atoms' orbitals, made orthogonal by Löwdin's method, and our own script averages over energy, so counts and shares are approximate.", "A shell's centre is the mean energy of the middle 80% of its filled states, over all its element's atoms, and its marks are the means around their 10% and 90% points. Its count includes its share of the bonds, so a formally empty shell has one too.", "Energies are from the valence-band top, and states are counted down to −12 eV. A shell may have gaps between its marks, so its centre is a mean and needn't be a level. Weight in a distant band can pull a mark far out, and the centre too.", "The shares of the highest filled and the lowest empty state are means over any states that are degenerate with them. Those within 0.3 eV can differ, since a flatter band nearby can outweigh that state.", "The rest of the states lies in shells that aren't named, such as most elements' outer s, or in no orbital, as between the atoms. Most metals' empty p shells aren't projected on, so their neighbours' counts and shares take in part of that weight.", "These states are calculated without spin–orbit coupling, which would split I 5p and Re 5d."], "caution": "Some of these results are doubtful; see the notes after them.", "structure": {"cell": {"a": 7.957, "b": 8.95, "c": 9.313, "alpha": 91.8, "beta": 102.1, "gamma": 104.22}, "sites": [["N", "2i", 0.0565, 0.9366, 0.2206], ["N", "2i", 0.105, 0.8255, 0.9195], ["H", "2i", 0.0273, 0.5441, 0.2214], ["H", "2i", 0.1262, 0.3165, 0.5615], ["H", "2i", 0.138, 0.3373, 0.1237], ["H", "2i", 0.1522, 0.8231, 0.621], ["H", "2i", 0.1774, 0.2358, 0.8167], ["H", "2i", 0.2922, 0.1071, 0.2789], ["H", "2i", 0.2995, 0.5099, 0.7746], ["H", "2i", 0.3628, 0.0433, 0.5385], ["H", "2i", 0.3554, 0.9726, 0.9532], ["H", "2i", 0.4935, 0.7745, 0.8677], ["Re", "1a", 0, 0, 0], ["C", "2i", 0.0001, 0.6826, 0.8704], ["C", "2i", 0.0281, 0.2232, 0.5921], ["C", "2i", 0.0586, 0.1798, 0.7344], ["C", "2i", 0.0648, 0.5678, 0.8163], ["C", "2i", 0.1253, 0.855, 0.509], ["C", "2i", 0.2049, 0.0137, 0.3195], ["C", "2i", 0.2429, 0.976, 0.4634], ["C", "2i", 0.2435, 0.5981, 0.8133], ["C", "2i", 0.2785, 0.8556, 0.9145], ["C", "2i", 0.3519, 0.7452, 0.8637], ["O", "2i", 0.2117, 0.1316, 0.0341], ["I", "1h", 0.5, 0.5, 0.5], ["I", "2i", 0.4292, 0.6755, 0.2423]], "relaxed_in": "r²SCAN+rVV10", "starting_structure": "a measured one from the Crystallography Open Database"}, "values": {"filled_shells": {"N 2p": {"electrons_per_atom": 3.5, "centre_eV": -6.11, "lower_mark_eV": -11.1, "upper_mark_eV": -3.0}, "H 1s": {"electrons_per_atom": 0.7, "centre_eV": -6.76, "lower_mark_eV": -11.0, "upper_mark_eV": -4.0}, "Re 5d": {"electrons_per_atom": 4.6, "centre_eV": -3.58, "lower_mark_eV": -7.2, "upper_mark_eV": -0.1}, "C 2p": {"electrons_per_atom": 2.9, "centre_eV": -5.77, "lower_mark_eV": -10.7, "upper_mark_eV": -2.3}, "O 2p": {"electrons_per_atom": 4.7, "centre_eV": -3.0, "lower_mark_eV": -5.4, "upper_mark_eV": -1.8}, "I 5p": {"electrons_per_atom": 5.2, "centre_eV": -1.48, "lower_mark_eV": -3.6, "upper_mark_eV": -0.6}}, "shares_within_0.3_eV_of_the_valence_band_top_percent": {"Re 5d": 64, "C 2p": 30, "I 5p": 4, "N 2p": 1, "the rest": 1}, "shares_within_0.3_eV_of_the_conduction_band_bottom_percent": {"I 5p": 86, "C 2p": 6, "N 2p": 2, "Re 5d": 1, "the rest": 5}, "shares_of_the_highest_filled_state_percent": {"Re 5d": 66, "C 2p": 30, "N 2p": 2, "I 5p": 1, "the rest": 1}, "shares_of_the_lowest_empty_state_percent": {"I 5p": 78, "C 2p": 13, "N 2p": 4, "the rest": 5}}, "ground_state": {"method": "r²SCAN+rVV10", "program": "our DFT code", "energy_above_hull_meV_per_atom": 229, "magnetic_order": "none"}, "notes_on_the_results": {"notes": ["What a shell has below the lowest energy that is counted, as in the 2s bands of N, O and F, is left out, so its count can be short. That limit may run through a band here, so the marks and centres of N 2p, H 1s and C 2p may depend on it.", "The remaining notes are on the crystal's structure and ground state.", "In our tests on crystals of molecules, so narrow a gap in r²SCAN+rVV10 was typically 25 to 40% narrower than HSE06's."]}, "run_times": {"this_property": ["Our DFT code, r²SCAN+rVV10 single point with density of states (50 atoms, 36 k-points, 336-point k-mesh for the density of states): 6.0 min on 16 vCPUs (Intel Xeon)."]}}